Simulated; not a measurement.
{"formula": "TiNbGaC", "space_group": "P6_3mc", "property": "relaxed structure and formation energy", "method": {"name": "r²SCAN", "program": "dft", "known_error": "On alloys and other crystals with few anions or none in our tests, it missed measured formation enthalpies by 0.05 eV per atom and volumes by 1.5% on average. Its competing phases and elements may have used any of our builds. Put on one zero, their energies agreed within 0.13 meV per atom in nine of ten, but about one magnetic run in fifty ended in another state."}, "notes": ["A learned potential took the relaxation's first steps, and DFT finished it. No distortion of lower symmetry was looked for, except any that an order of spins or orbitals brings, so the crystal may be unstable against one.", "The hull is built from a list of measured and predicted phases of these elements, in the same method. Most of those were relaxed by a learned potential and then loosely by DFT, which in a few left the potential's cell as it was.", "In our tests the cohesive energies of 22 transition metals missed by 0.4 eV per atom on average, and a compound carries its elements' errors in proportion.", "The states at the Fermi level are averaged over about 0.1 eV.", "The formation energy is relative to ω-Ti (lower in r²SCAN than its usual form), bcc Nb, α-Ga and graphite."], "caution": "Some of these results are doubtful; see the notes after them.", "values": {"formation_energy_eV_per_atom": -0.759, "energy_above_hull_meV_per_atom": 0, "cohesive_energy_eV_per_atom": 6.15, "band_gap_eV": 0.0, "states_at_fermi_level_per_eV_per_atom": 0.28, "unenhanced_sommerfeld_coefficient_mJ_per_K2_per_mol_of_atoms": 0.66, "density_g_per_cm3": 6.61, "volume_Å3_per_atom": 13.96, "magnetic_order": "none", "dimensions_of_bonding": 3, "is_polar": true, "nearest_neighbours_Å": {"Ti–C": 2.1, "Nb–C": 2.19, "Ti–Ga": 2.8}, "neighbours": {"Ti": "3 C at 2.10 Å, 3 Ga at 2.80 Å, 3 Nb at 2.99 Å and 6 Ti at 3.09 Å", "Nb": "3 C at 2.19 Å, 3 Ga at 2.84 Å, 3 Ti at 2.99 Å and 6 Nb at 3.09 Å", "Ga": "3 Ti at 2.80 Å, 3 Nb at 2.84 Å and 6 Ga at 3.09 Å [anticuboctahedron]", "C": "3 Ti at 2.10 Å and 3 Nb at 2.19 Å [CTi₃Nb₃ octahedron, angles 88 to 94°]"}, "lowest_mixture_of_other_formulas": [{"formula": "Ti4Nb2Ga3C3", "space_group": "C2/c", "share_of_atoms": 0.5, "formation_energy_eV_per_atom": -0.789, "structure_is_from": "OQMD"}, {"formula": "Ti2Nb4Ga3C3", "space_group": "C2/c", "share_of_atoms": 0.5, "formation_energy_eV_per_atom": -0.708, "structure_is_from": "OQMD"}], "energy_above_that_mixture_meV_per_atom": -11}, "structure": {"cell": {"a": 3.086, "c": 13.549}, "sites": [["Ti", "2b", "1/3", "2/3", 0], ["Nb", "2b", "1/3", "2/3", 0.323], ["Ga", "2b", "1/3", "2/3", 0.6597], ["C", "2a", 0, 0, 0.4173]], "relaxed_in": "r²SCAN", "before_relaxation": {"source": "a calculated one, made by putting other elements into a structure from the Materials Project or the Crystallography Open Database and relaxing it with the learned potential PET-OMat", "space_group": "P6_3mc", "cell": {"a": 3.114, "c": 13.577}, "sites": [["Ti", "2b", "1/3", "2/3", 0], ["Nb", "2b", "1/3", "2/3", 0.3243], ["Ga", "2b", "1/3", "2/3", 0.6605], ["C", "2a", 0, 0, 0.4172]]}}, "notes_on_the_results": {"notes": ["Through its 3 C, Ti shares edges with 3 Nb, and corners with 6 Ti (Ti–C–Ti 94°) and 3 Nb. Through its 3 C, Nb shares edges with 3 Ti, and corners with 3 Ti and 6 Nb (Nb–C–Nb 89°). That count leaves out Ga.", "Another structure of this formula, one from OQMD in space group P-6m2, lies 1 meV per atom below the crystal, which counts as a tie, and has nearly the same volume.", "No lower state came from starting with parallel spins.", "Its electrons could fill whole bands, but these overlap the next by at least 0.86 eV."]}, "run_times": {"relaxation_and_ground_state": ["r²SCAN single point, 5 runs (8 atoms): from 9 s (432 k-points, light settings) to 17 s (1,024 k-points) on 4 vCPUs (AMD EPYC), summing to 66 s.", "r²SCAN relaxation (8 atoms, 432 k-points, 5 steps): 16 s on 4 vCPUs (AMD EPYC).", "r²SCAN single point with band energies (8 atoms, 507 k-points, bands at 164 k-points): 25 s on 4 vCPUs (AMD EPYC).", "Together these used 7.1 vCPU-minutes."]}}